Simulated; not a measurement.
{"formula": "Na3Pu3SbSe8", "space_group": "R-3m", "property": "relaxed structure and formation energy", "method": {"name": "r²SCAN+rVV10", "program": "dft", "known_error": "On compounds of Pa to Cm in our tests, with or without rVV10, it missed over 50 measured formation enthalpies by 0.07 to 0.08 eV per atom and 147 volumes by 2.2% on average."}, "notes": ["A learned potential took the relaxation's first steps, and DFT finished it. No distortion of lower symmetry was looked for, except any that an order of spins or orbitals brings, so the crystal may be unstable against one.", "The values with spin–orbit coupling rest on a further run, with no atom moved and the spins started along c. All the others leave it out. With Pa to Cm we haven't tested the coupling's effect on the formation energy against measurement, and it can differ much between functionals and between programs.", "The hull is built from a list of measured and predicted phases of these elements, in the same method. Most of those were relaxed by a learned potential and then loosely by DFT, which in a few left the potential's cell as it was.", "In our tests the cohesive energies of Th to Cm missed by up to 1 eV per atom.", "The density takes Pu's mass number as 244.", "The states at the Fermi level are averaged over about 0.1 eV.", "A label such as Se1 counts that element's sites, in the structure's order.", "The formation energy is relative to bcc Na, distorted δ-Pu (not its usual form, antiferromagnetic in r²SCAN+rVV10, unlike the real metal), rhombohedral Sb and trigonal Se.", "Our list of phases has no other structure of this formula, so none was compared.", "A partly filled 5f shell has several states in r²SCAN, and a calculation can end in one that is up to 0.1 eV per atom above the lowest, with another gap and another ranking of the magnetic orders.", "The moments on plutonium are the spins alone, without the orbital moment, which opposes the spin and is usually as large or larger. The real moments on plutonium, and their order, may be quite different, or they may vanish. With five 5f electrons plutonium's real moment is about 1 μB at most, and with six it is zero, so a larger spin here doesn't mean a larger real moment.", "Plutonium has no stable isotope, so this crystal is radioactive.", "r²SCAN+rVV10 can give a metal moments that are too large, or that the real one lacks, and can choose the wrong order."], "caution": "Some of these results are doubtful; see the notes after them.", "structure": {"cell": {"a": 8.377, "c": 20.269}, "sites": [["Na", "9d", 0.5, 0, 0.5], ["Pu", "9e", 0.5, 0, 0], ["Sb", "3a", 0, 0, 0], ["Se", "6c", 0, 0, 0.2538], ["Se", "18h", 0.1682, 0.8318, 0.5902]], "relaxed_in": "r²SCAN+rVV10", "before_relaxation": {"source": "a calculated one from the Alexandria database", "space_group": "R-3m", "cell": {"a": 8.385, "c": 20.788}, "sites": [["Na", "9d", 0.5, 0, 0.5], ["Pu", "9e", 0.5, 0, 0], ["Sb", "3a", 0, 0, 0], ["Se", "6c", 0, 0, 0.2568], ["Se", "18h", 0.1662, 0.8338, 0.5917]]}}, "values": {"formation_energy_eV_per_atom": -1.45, "energy_above_hull_meV_per_atom": 22, "cohesive_energy_eV_per_atom": 4.04, "band_gap_eV": 0.0, "states_at_fermi_level_per_eV_per_atom": 0.72, "unenhanced_sommerfeld_coefficient_mJ_per_K2_per_mol_of_atoms": 1.71, "density_g_per_cm3": 6.29, "volume_Å3_per_atom": 27.37, "magnetic_order": "ferromagnetic", "kind_of_order_is_decided_in_this_method": false, "net_moment_μB_per_formula_unit": 14.0, "formation_energy_with_spin_orbit_eV_per_atom": -1.444, "band_gap_with_spin_orbit_eV": 0.0, "states_at_fermi_level_with_spin_orbit_per_eV_per_atom": 0.65, "dimensions_of_bonding": 3, "is_polar": false, "nearest_neighbours_Å": {"Sb–Se": 2.85, "Pu–Se": 2.88, "Na–Se": 2.99}, "neighbours": {"Na": "6 Se (2 at 2.99 and 4 at 3.02 Å) [NaSe₆ octahedron, angles 87 to 93°]", "Pu": "6 Se (4 at 2.88 and 2 at 2.91 Å) [PuSe₆ octahedron, angles 86 to 94°]", "Sb": "6 Se at 2.85 Å [SbSe₆ octahedron, angles 87 to 93°]", "Se1": "3 Pu at 2.91 Å and 3 Na at 2.99 Å", "Se2": "1 Sb at 2.85 Å, 2 Pu at 2.88 Å and 2 Na at 3.02 Å"}, "lowest_mixture_of_other_formulas": [{"formula": "NaPuSe2", "space_group": "R-3m", "share_of_atoms": 0.533, "formation_energy_eV_per_atom": -1.763, "structure_is_by_analogy": true}, {"formula": "NaSbSe2", "space_group": "C2/c", "share_of_atoms": 0.267, "formation_energy_eV_per_atom": -0.751, "structure_is_by_analogy": true}, {"formula": "PuSe2", "space_group": "P2_1/c", "share_of_atoms": 0.2, "formation_energy_eV_per_atom": -1.658, "structure_is_by_analogy": true}], "energy_above_that_mixture_meV_per_atom": 22}, "notes_on_the_results": {"notes": ["Through its 6 Se, Na shares edges with 4 Na, 4 Pu and 2 Sb, and corners with 6 Pu. Through its 6 Se, Pu shares edges with 4 Na, 4 Pu and 2 Sb, and corners with 6 Na. Through its 6 Se, Sb shares edges with 6 Na and 6 Pu.", "The magnetic order is undecided, since the lowest states are too close to rank with confidence.", "Any gap is under 0.05 eV. Its Fermi level lies about 0.1 eV below a gap of about 0.3 eV, with 1 hole between them for every 15 atoms. r²SCAN puts the filled 5f levels of plutonium too high and the empty ones too low, which can close a gap, and then makes its magnetic order unreliable."]}, "run_times": {"relaxation_and_ground_state": ["The learned potential PET-OMat, first guess at the structure, which DFT may not use (15 atoms): 6 s on 4 vCPUs (Intel Xeon).", "r²SCAN+rVV10 single point (15 atoms, 3×3×3 k-mesh, spin-polarised): 7.7 min on 4 vCPUs (Intel Xeon).", "r²SCAN+rVV10 single point, 11 runs (spin-polarised): from 48 s (15 atoms, 5×5×5 k-mesh, light settings) to 8.0 min (30 atoms, 108 k-points) on 16 vCPUs, summing to 41 min.", "r²SCAN+rVV10 single point (60 atoms, 64 k-points, spin-polarised, light settings): 34 min on 32 vCPUs (AMD EPYC).", "r²SCAN+rVV10 relaxation (15 atoms, 98 k-points, spin-polarised, 6 steps): 5.5 min on 16 vCPUs (Intel Xeon).", "r²SCAN+rVV10 single point with band energies, 2 runs (15 atoms, 6×6×6 k-mesh, spin-polarised): 1.7 min (bands at 17 k-points) and 2.1 min (bands at 65 k-points) on 16 vCPUs.", "r²SCAN+rVV10 single point with density of states (15 atoms, 4×4×4 k-mesh, 8×8×8 k-mesh for the density of states, spin-polarised): 89 s on 16 vCPUs (Intel Xeon).", "r²SCAN+rVV10+SOC single point with density of states (15 atoms, 4×4×4 k-mesh, 8×8×8 k-mesh for the density of states): 10 min on 16 vCPUs (Intel Xeon).", "Together these used 35 vCPU-hours."]}}